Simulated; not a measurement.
{"formula": "Gd2Ge2O7", "space_group": "P1", "property": "magnetic ordering temperature, exchange couplings and magnons", "method": {"name": "r²SCAN fit to collinear orders' energies, with a classical Monte Carlo", "program": "The DFT code and UppASD 6.0.2", "known_error": "Our tests had too few crystals with such spins to give its error."}, "notes": ["These values belong to the calculated collinear order, which may well not be the real one, and another order would have others.", "The couplings are from the energies of collinear orders, with the relaxed crystal held. 23 runs were made, in cells of up to 44 atoms. The k-meshes have 18 to 36 points.", "The model leaves out anisotropy, which can hold a collinear order against a small gain.", "The Curie–Weiss temperature is much rougher than an ordering temperature, and can have the wrong sign where couplings compete.", "A coupling's neighbours are the number of such pairs that an atom of its first site has, on average.", "With the same couplings, quantum spins S would have mean-field and Curie–Weiss temperatures (S + 1)/S times as large as these classical ones.", "The model leaves out the spins' dipolar energy, which matters where they order at a few kelvin.", "An element's sites are numbered as they come in the structure.", "The remaining notes are on the crystal's structure and ground state.", "A crystal with this formula and space group has been made, but this one began from another, predicted structure, and needn't have the same arrangement of atoms.", "The gap in r²SCAN is typically 20 to 30% too narrow, by our tests.", "r²SCAN can choose the wrong magnetic order, or give one to a crystal that really has none."], "caution": "Some of these results are doubtful; see the notes after them.", "structure": {"cell": {"a": 6.749, "b": 6.846, "c": 6.899, "alpha": 64.54, "beta": 86.8, "gamma": 87.49}, "sites": [["Gd", "1a", 0, 0, 0], ["Gd", "1a", 0.0619, 0.5107, 0.4908], ["Gd", "1a", 0.3028, 0.9784, 0.4982], ["Gd", "1a", 0.5803, 0.4293, 0.8476], ["Ge", "1a", 0.1137, 0.4714, 0.9784], ["Ge", "1a", 0.4708, 0.8707, 0.0381], ["Ge", "1a", 0.5661, 0.4263, 0.353], ["Ge", "1a", 0.8062, 0.9903, 0.5044], ["O", "1a", 0.0229, 0.6132, 0.1231], ["O", "1a", 0.2539, 0.6055, 0.7328], ["O", "1a", 0.2586, 0.2361, 0.1087], ["O", "1a", 0.2902, 0.9591, 0.8509], ["O", "1a", 0.3412, 0.3245, 0.4805], ["O", "1a", 0.3596, 0.7835, 0.2957], ["O", "1a", 0.5656, 0.6052, 0.0761], ["O", "1a", 0.62, 0.8194, 0.6553], ["O", "1a", 0.6606, 0.054, 0.9663], ["O", "1a", 0.6686, 0.2043, 0.3033], ["O", "1a", 0.7151, 0.4824, 0.5148], ["O", "1a", 0.9253, 0.3816, 0.8667], ["O", "1a", 0.9734, 0.8768, 0.373], ["O", "1a", 0.978, 0.0956, 0.6153]], "relaxed_in": "r²SCAN", "starting_structure": "a calculated one from the Open Quantum Materials Database"}, "values": {"curie_temperature_K": null, "mean_field_temperature_K": null, "curie_weiss_temperature_K": -3.8, "model_keeps_the_order": false, "magnon_bandwidth_meV": null, "mean_spins_with_what_they_induce_μB": {"Gd1": 7.0, "Gd2": 7.0, "Gd3": 7.0, "Gd4": 7.0}, "chief_couplings": [{"pair": "Gd1–Gd2", "distance_Å": 3.63, "neighbours": 1, "spins": "opposed", "J_meV": -0.68}, {"pair": "Gd1–Gd2", "distance_Å": 3.76, "neighbours": 1, "spins": "opposed", "J_meV": -0.18}, {"pair": "Gd2–Gd3", "distance_Å": 3.67, "neighbours": 1, "spins": "opposed", "J_meV": -0.3}, {"pair": "Gd2–Gd3", "distance_Å": 3.91, "neighbours": 1, "spins": "opposed", "J_meV": -0.16}, {"pair": "Gd1–Gd4", "distance_Å": 3.84, "neighbours": 1, "spins": "opposed", "J_meV": -0.35}, {"pair": "Gd1–Gd4", "distance_Å": 4.79, "neighbours": 1, "spins": "opposed", "J_meV": 0.02}, {"pair": "Gd2–Gd4", "distance_Å": 3.88, "neighbours": 1, "spins": "parallel", "J_meV": -0.19}, {"pair": "Gd2–Gd4", "distance_Å": 4.27, "neighbours": 1, "spins": "parallel", "J_meV": -0.04}, {"pair": "Gd3–Gd4", "distance_Å": 3.94, "neighbours": 1, "spins": "opposed", "J_meV": -0.17}, {"pair": "Gd3–Gd4", "distance_Å": 5.12, "neighbours": 1, "spins": "opposed", "J_meV": 0.02}, {"pair": "Gd1–Gd3", "distance_Å": 3.98, "neighbours": 1, "spins": "parallel", "J_meV": 0.06}, {"pair": "Gd1–Gd3", "distance_Å": 4.04, "neighbours": 1, "spins": "parallel", "J_meV": -0.02}]}, "ground_state": {"method": "r²SCAN", "program": "dft", "energy_above_hull_meV_per_atom": 15, "magnetic_order": "ferrimagnetic", "kind_of_order_is_decided_in_this_method": false}, "notes_on_the_results": {"notes": ["They are fitted to E = −Σ J e·e over pairs of unit vectors, so a positive J favours parallel spins. There are 16 couplings, out to 5.7 Å, which take in those of longer bonds. Of the couplings, 4 are too small to tell from none, and taken as none. The fit misses the energies by 0.00 meV per spin, where those energies span 0.90 meV per spin.", "All of one atom's couplings add up to: Gd1 +1.22, Gd2 +1.08, Gd3 +0.64, Gd4 +0.24 meV. In such a sum each counts as positive where it favours this order. In the model, parallel spins lie 0.89 meV per spin above this order, with the structure held.", "Cooled in UppASD, the model ends in a spiral or canted state, 0.01 meV per spin below this order. That gain is 2.8% of the cooled state's energy. In that state the Gd1–Gd2 pairs at 3.76 Å that are opposed in this order have a mean cosine of −0.37, and the Gd2–Gd4 pairs at 3.88 Å that are parallel in this order have a mean cosine of −0.13.", "In a classical Monte Carlo (UppASD) the cooled state orders at 0.91 K, against 3.9 K in mean field. Since that state isn't the collinear order that was calculated, neither of its temperatures is given as a value.", "The remaining notes are on the crystal's structure and ground state.", "The crystal lies 15 meV per atom above another structure of this formula, one from OQMD in space group P4_12_12.", "The magnetic order is undecided, since the lowest states are too close to rank with confidence. Its opposed Gd moments are equal, as in an antiferromagnet, and it counts as ferrimagnetic only because no symmetry relates their sites."]}, "run_times": {"this_property": ["r²SCAN single point, 23 runs (spin-polarised): from 15 s (22 atoms, 36 k-points) to 39 s (44 atoms, 18 k-points) on 16 vCPUs (AMD EPYC), summing to 9.2 min.", "UppASD, classical Heisenberg Monte Carlo temperature scan with the model's ground state (4 spins and 12 couplings per cell, supercells of some thousands of spins): 36 s on 16 vCPUs (AMD EPYC).", "Together these used 2.6 vCPU-hours."]}}